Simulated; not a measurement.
{"formula": "Sb2S3", "space_group": "Pnma", "property": "sound speeds, the Debye temperature, and rough estimates of the thermal conductivity", "method": {"name": "Christoffel's equation for sound, starting from the crystal as relaxed in SCAN", "program": "VASP 6.6.1", "run_in": "SCAN", "by_quantity": ["Debye temperature, longitudinal speed of sound, transverse speed of sound: SCAN, from the elastic constants"], "in_general": "The elastic constants, from strained cells in the ground state's own method, give the speeds and the Debye temperature. Cahill's model gives the conductivity of a glass, and Slack's formula a rough one for the crystal, with no scattering calculated and the anharmonicity guessed from Poisson's ratio. In our test on 51 measured crystals, with r²SCAN's elastic constants, Slack's was typically off by a factor of 2.6, either way. The ground state's own program gives the stresses. Our own scripts fit the elastic constants to them, and apply the published formulas."}, "caution": "Some of these results are doubtful; see the notes after them.", "structure": {"cell": {"a": 11.725, "b": 3.85, "c": 11.241}, "sites": [["Sb", "4c", 0.0346, 0.25, 0.1736], ["Sb", "4c", 0.3555, 0.25, 0.9676], ["S", "4c", 0.0472, 0.25, 0.6243], ["S", "4c", 0.2042, 0.25, 0.3124], ["S", "4c", 0.3737, 0.25, 0.56]], "relaxed_in": "SCAN", "starting_structure": "a measured one from the Crystallography Open Database"}, "values": {"longitudinal_sound_speed_of_a_polycrystal_in_km/s": 3.14, "shear_sound_speed_of_a_polycrystal_in_km/s": 1.64, "Debye_mean_of_the_sound_speeds_in_km/s": 1.73, "highest_sound_speed_in_any_direction_in_km/s": 4.72, "lowest_sound_speed_in_any_direction_in_km/s": 0.72, "acoustic_impedance_of_a_polycrystal_in_MRayl": 13.9, "Debye_temperature_from_the_elastic_constants_in_K": 176, "least_lattice_thermal_conductivity_at_300_K_by_Cahill's_model_in_W/(m_K)": 0.4, "lattice_thermal_conductivity_at_300_K_by_Slack's_formula_in_W/(m_K)": 0.4}, "notes_on_the_results": {"notes": ["Sound, from the elastic constants by VASP's SCAN: in a polycrystal 3.14 km/s lengthwise and 1.64 in shear, from a bulk modulus of 27.9 GPa, a shear modulus of 11.9 GPa and a density of 4.45 g/cm³. Its acoustic impedance is 13.9 MRayl.", "The three waves' speeds in km/s are 2.67, 1.78 and 0.72 along a; 4.72, 2.32 and 0.72 along b; 3.23, 2.32 and 1.78 along c. Over all directions they range from 0.72 to 4.72.", "Debye temperature: 176 K, from a mean speed of 1.73 km/s, which is over the single crystal's directions and weights the slowest waves most.", "Cahill's model gives 0.40 W/(m K) at 300 K for the conductivity that its lattice would have as a glass, which is roughly the least that it could have.", "Slack's formula gives 0.44 W/(m K) at 300 K, for 20 atoms in the primitive cell and a Grüneisen parameter of 1.86, which is only guessed from Poisson's ratio, 0.31. No scattering of phonons was calculated.", "Its strongest bonds join up in one direction at most, so the forces between its chains, molecules, ions or lone atoms set most of its speeds. Vibrations, which are left out, would soften those forces. SCAN has no long-range dispersion forces, so any speed that rests on contacts between neutral layers, chains or molecules is unsure."], "on_the_method": {"caveats": ["Its strongest bonds join up in one direction at most, so the forces between its chains, molecules, ions or lone atoms set most of its speeds. Vibrations, which are left out, would soften those forces. SCAN has no long-range dispersion forces, so any speed that rests on contacts between neutral layers, chains or molecules is unsure."]}}, "run_times": {"this_calculation": ["The learned potential PET-OMat, finite-difference Hessian to precondition DFT's relaxation, 7 runs (20 atoms): 8 to 11 s each on 4 vCPUs (Intel Xeon), summing to 66 s.", "VASP, SCAN relaxation in a fixed cell for the elastic constants, 7 runs (20 atoms, 40 k-points): from 24 min (5 steps) to 73 min (15 steps) on 16 vCPUs, summing to 5.2 h.", "Together these used 83 vCPU-hours."]}}